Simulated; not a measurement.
{"formula": "Sc6RhSn2", "space_group": "P-62m", "property": "electric field gradients and quadrupole couplings", "method": {"name": "r²SCAN", "program": "dft", "known_error": "In our tests on 74 crystals, none a known magnet or with a U, 83 quadrupole couplings lay typically 10% from the measured ones, but small ones can be far off, and in four salts with nearly degenerate d orbitals Fe's Mössbauer splittings were mostly 1.6 to 3 times too large."}, "notes": ["The gradients are for atoms at rest. Vzz is the tensor's principal value of largest size. A coupling is the size of eQVzz/h, for the isotope's tabulated quadrupole moment Q (Stone, IAEA, INDC(NDS)-0833, 2021). A site's number counts its element's sites in the structure's order.", "Spin–orbit coupling is left out, which can move the gradients at and beside Sn. In our tests it moved some heavy elements' by next to nothing, and Bi's in Bi₂Se₃ by over half.", "The gradients are those of the magnetic state, whose order, uneven filling of the orbitals or slight distortion can give a site a gradient or an asymmetry that the structure's symmetry forbids. Where it makes a site's atoms differ, the largest is given. An NQR line leaves out the hyperfine field of that order, which would split it.", "The remaining notes are on the crystal's structure and ground state.", "r²SCAN can give a metal moments that are too large, or that the real one lacks, and can choose the wrong order."], "caution": "Some of these results are doubtful; see the notes after them.", "structure": {"cell": {"a": 7.99, "c": 3.654}, "sites": [["Sc", "3f", 0.3936, 0, 0], ["Sc", "3g", 0.757, 0, 0.5], ["Rh", "1a", 0, 0, 0], ["Sn", "2d", "1/3", "2/3", 0.5]], "relaxed_in": "r²SCAN", "starting_structure": "a calculated one from the Alexandria database"}, "values": {"sites": {"Sc1": {"Vzz_1e21_V_per_m2": 1.26, "asymmetry": 0.36, "Vzz_axis": "at right angles to c", "isotope": "45Sc", "quadrupole_coupling_size_MHz": 6.7, "highest_NQR_line_MHz": 1.42}, "Sc2": {"Vzz_1e21_V_per_m2": 1.57, "asymmetry": 0.4, "Vzz_axis": "at right angles to c", "isotope": "45Sc", "quadrupole_coupling_size_MHz": 8.35, "highest_NQR_line_MHz": 1.76}, "Rh": {"Vzz_1e21_V_per_m2": 15.2, "asymmetry": 0.0}, "Sn": {"Vzz_1e21_V_per_m2": 16.5, "asymmetry": 0.0}}}, "ground_state": {"method": "r²SCAN", "program": "dft", "energy_above_hull_meV_per_atom": 32, "magnetic_order": "ferromagnetic"}, "notes_on_the_results": {"notes": ["At Rh and Sn, a coarser mesh of k-points may change the gradient by up to a quarter, or by 0.04 × 10²¹ V/m² where it is small."]}, "run_times": {"this_property": ["r²SCAN single point with electric field gradients, 2 runs (9 atoms, spin-polarised): 62 s (1,088 k-points) and 2.2 min (2,662 k-points) on 16 vCPUs (AMD EPYC)."]}}